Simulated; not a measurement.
{"formula": "Rb2PdCl6", "space_group": "Fm-3m", "property": "electric field gradients and quadrupole couplings", "method": {"name": "r²SCAN+rVV10", "program": "dft", "known_error": "In our tests on 74 crystals, 83 quadrupole couplings of various elements lay typically 10% from the measured ones, and within 25% four times in five, though small ones can be far off."}, "notes": ["The gradients are for atoms at rest. Vzz is the tensor's principal value of largest size. A coupling is the size of eQVzz/h, for the isotope's tabulated quadrupole moment Q (Stone, IAEA, INDC(NDS)-0833, 2021).", "The remaining notes are on the crystal's structure and ground state.", "In our tests on compounds of Rh, Ir, Pd, Pt or Au with oxygen or a halogen, the gap in r²SCAN+rVV10 was typically 30 to 50% narrower than HSE06's, which may itself be too wide."], "values": {"sites": {"Rb": {"Vzz_1e21_V_per_m2": 0.0}, "Pd": {"Vzz_1e21_V_per_m2": 0.0}, "Cl": {"Vzz_1e21_V_per_m2": 26.9, "asymmetry": 0.0, "Vzz_axis": "along ⟨100⟩ (towards a neighbouring Pd)", "isotope": "35Cl", "quadrupole_coupling_size_MHz": 53.1, "highest_NQR_line_MHz": 26.6}}}, "structure": {"cell": {"a": 9.789}, "sites": [["Rb", "8c", 0.25, 0.25, 0.25], ["Pd", "4a", 0, 0, 0], ["Cl", "24e", 0.238, 0, 0]], "relaxed_in": "r²SCAN+rVV10", "starting_structure": "a calculated one from the Materials Project"}, "ground_state": {"method": "r²SCAN+rVV10", "program": "dft", "energy_above_hull_meV_per_atom": 0, "magnetic_order": "none"}, "notes_on_the_results": {"notes": ["Among the atoms of Cl, Vzz lies along 3 different directions.", "By Löwdin's projections, Cl's p orbital along the axis of Vzz holds 1.52 electrons, and the two across it 1.96 each on average. These counts move charge from anions to cations, so they compare only between sites with like neighbours, and to about 0.03 electron. In our tests such counts followed large changes of a gradient, but not always those of about 10%."]}, "run_times": {"this_property": ["r²SCAN+rVV10 single point with electric field gradients (9 atoms, 6×6×6 k-mesh): 9 s on 4 vCPUs (AMD EPYC).", "r²SCAN+rVV10 single point (9 atoms, 6×6×6 k-mesh): 10 s on 4 vCPUs (AMD EPYC).", "Together these used 76 vCPU-seconds."]}}